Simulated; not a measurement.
{"formula": "SmPt4In", "space_group": "F-43m", "property": "orbital make-up of the electronic states", "method": {"name": "r²SCAN, with Löwdin's projections of the states", "program": "our DFT code", "known_error": "In our tests on 61 crystals, our DFT code and VASP agreed within 0.05 eV on a centre and 1 point on a share nine times in ten, but another choice of orbitals often changes a share by 10 to 60% of itself, and typically moves a centre by 0.1 eV, or by 0.3 for an early metal's d and 0.7 for a metal's p."}, "notes": ["Our DFT code projects the states on free atoms' orbitals, made orthogonal by Löwdin's method, and our own script averages over energy, so counts and shares are approximate.", "A shell's centre is the mean energy of the middle 80% of its filled states, over all its element's atoms, and its marks are the means around their 10% and 90% points. Its count includes its share of the bonds, so a formally empty shell has one too.", "Energies are from the Fermi level, and states are counted down to −12 eV, or −17 for Sm 5d, In 5s and In 5p. A shell may have gaps between its marks, so its centre is a mean and needn't be a level. Weight in a distant band can pull a mark far out, and the centre too.", "Densities of states are of both spins, and are converged to about 5%, except beside narrow peaks and in dips. Those at the Fermi level are averaged over about 0.1 eV, so beside a steep edge they take in its tail.", "The rest of the states lies in shells that aren't named, such as most elements' outer s, or in no orbital, as between the atoms. Most metals' empty p shells aren't projected on, so their neighbours' counts and shares take in part of that weight.", "The d shell of Sm is wide enough to take in part of the neighbours' states, so its weight in the filled states and at the Fermi level can be too high.", "These states are calculated without spin–orbit coupling, which would split In 5p and Pt 5d.", "The remaining notes are on the crystal's structure and ground state.", "Sm is calculated as trivalent, with its 4f electrons held in the core, so their moment and levels are left out. Its PAW file is pslibrary's, regenerated with an added f projector that was set by agreement with VASP.", "The ground state's values with spin–orbit coupling are our DFT code's without it, plus the changes that VASP finds in r²SCAN, since our DFT code can't add it with our PAW files that hold 4f electrons in the core."], "values": {"filled_shells": {"Sm 5d": {"electrons_per_atom": 2.2, "centre_eV": -3.54, "lower_mark_eV": -6.6, "upper_mark_eV": -1.1}, "Pt 5d": {"electrons_per_atom": 9.0, "centre_eV": -3.5, "lower_mark_eV": -5.8, "upper_mark_eV": -1.3}, "In 5s": {"electrons_per_atom": 1.3, "centre_eV": -5.57, "lower_mark_eV": -8.1, "upper_mark_eV": -0.9}, "In 5p": {"electrons_per_atom": 1.8, "centre_eV": -4.18, "lower_mark_eV": -6.7, "upper_mark_eV": -1.0}}, "states_at_the_fermi_level_per_eV_per_atom": 0.56, "mean_states_per_eV_per_atom_in_ranges_from_the_fermi_level": {"−1.5 to 0 eV": 0.66, "−0.3 to 0 eV": 0.44, "0 to 0.3 eV": 0.48, "0 to 1.5 eV": 0.45}, "shares_at_the_fermi_level_percent": {"Pt 5d": 52, "In 5p": 18, "Sm 5d": 10, "In 5s": 1, "the rest": 18}, "states_at_the_fermi_level_per_eV_per_atom_of_its_element": {"Sm 5d": 0.34, "Pt 5d": 0.44, "In 5s": 0.049, "In 5p": 0.61}}, "structure": {"cell": {"a": 7.623}, "sites": [["Sm", "4a", 0, 0, 0], ["Pt", "16e", 0.6245, 0.6245, 0.6245], ["In", "4c", 0.25, 0.25, 0.25]], "relaxed_in": "r²SCAN", "starting_structure": "a calculated one from the Materials Project"}, "ground_state": {"method": "r²SCAN", "program": "our DFT code", "energy_above_hull_meV_per_atom": 0, "magnetic_order_without_4f_moments": "none"}, "notes_on_the_results": {"notes": ["Within 1.5 eV of the Fermi level the density of states, per eV and atom and averaged over about 0.1 eV, is highest (1.32) at −1.45 eV. Within 1.5 eV of the Fermi level it is lowest (0.28) at the upper end of that range."]}, "run_times": {"this_property": ["Our DFT code, r²SCAN single point with density of states (6 atoms, 8×8×8 k-mesh, 15×15×15 k-mesh for the density of states): 45 s on 4 vCPUs (AMD EPYC)."]}}